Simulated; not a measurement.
{"defect": "a vacancy of O", "place": "4.6 Å from the electrode's outer plane at interface 1, in the monoclinic ZrO₂", "stack": "monoclinic ZrO₂(010) between TiN(001) electrodes with 5.5 more O per nm²", "series": ["A vacancy of O (3-fold in the interior), in a stack of monoclinic ZrO₂(010) between TiN(001) electrodes with 5.5 more O per nm², by its depth"], "model": "The clean cell has 300 atoms and an area of 108 Å², with sides of 10.7 and 10.8 Å. It repeats the electrode and the oxide with no vacuum, so it's a shorted capacitor with two interfaces, whose outer planes of metal are 22.0 Å apart. The electrode is 5 atomic planes of rock-salt TiN(001). It's strained by +3.3% and −2.3% in the plane, to fit the oxide, which has r²SCAN's lattice. The oxide has 6 O atoms beyond its formula for each interface. From interface 1 to 2, its planes of 8 cations have 14, 16, 16, 16, 16, 16, 16 and 14 O atoms before, between and after them. The learned potential PET-MAD annealed its faces from 2200 K, with springs that kept the electrode whole and the layers from mixing. r²SCAN took the lowest of 3 such stacks, tried 14 local disturbances on it (none of the last round lowered it by over 0.06 eV), and relaxed its atoms and period. It is one model, and a real interface has many structures.", "method": "Plane-wave PAW DFT, with waves that fade out about a cutoff of 510 eV and end at 561, a shifted 2×2×1 k-mesh and 0.2 eV of Gaussian smearing, extrapolated to none. The meta-GGA r²SCAN and the screened hybrid HSE06 each relaxed all the atoms, and the meta-GGA LAK is a single point on r²SCAN's structures. Each functional's last run had a search for lower electronic states, and a free spin unless a note says otherwise. A hybrid gives the oxide the widest gap of these, and is the least suited to the metal. The learned potential PET-MAD relaxed 9 starts at this site. r²SCAN relaxed 2 of the resulting forms and the unrelaxed site, and then the lowest with its ions moved as for a higher and a lower charge. HSE06 began from r²SCAN's lowest, from any near rival of another charge, from the unrelaxed site, and with those moves if a level lay near the Fermi level. Before r²SCAN's lowest form was chosen, another learned potential relaxed 64 distortions of the best so far, which gave no new form to try. The lattice is the clean stack's. Every formation energy includes r²SCAN's step to a 4×4×1 mesh, which is +0.16 eV. The oxide's band edges are its bulk's in the same functional, lined up by the potential at its inner atoms. The cell is neutral, so any charge on the defect comes from the electrodes, whose Fermi level sets it. Every value is for this cell's 9.2 × 10¹³ defects per cm², with no correction to a lone defect. Inside the oxide that density favours smaller charges, lowers a positive defect's levels and raises a negative one's. No value has vibrations or temperature.", "known_errors": "Against 10 measured barriers for electrons, in stacks with stoichiometric interfaces, HSE06 was 1.34 eV off on average (42% of their size), mostly too low. That failed our check, as it did no better between like cases than predicting no change. Against 8 measured barriers for electrons, in stacks with oxidised interfaces, HSE06 was 0.80 eV off on average (25% of their size), mostly too low. That failed our check, as it did no better between like cases than predicting no change. A defect's shift of the barrier had the measured sign in 9 of 9 cases in HSE06, as a median over sites, though 7 of those medians were under 0.1 eV. No formation energy or size of a shift was checked. Where this model's barriers differ from a real gate's, a defect inside the oxide can take another charge there, and its energy differs by about its charge times that. In r²SCAN, doubling the cell's area (at one k-point) lowered the formation energies of charged defects inside the oxide by 0.07 to 0.21 eV in HfO₂ (four cases, averaging 3.5% of their mean size) and by 0.4 to 0.5 eV in SiO₂ (three, 23%). It moved two in amorphous Al₂O₃ by −0.1 and +0.7 eV, the second of which had rebuilt the small cell's glass, and two at an interface by up to 0.06 eV. A harder search, from other random starts, agreed within 0.02 eV in 22 of 23 sampled cases, and lowered one O vacancy in a glass by 1.4 eV (23%). Both used only PET-MAD. Further starts from another learned potential lowered 5 of 50 cases by over 0.1 eV, by a median of 0.4 eV (19%) and up to 4.8, and the method says whether this case had those. No search annealed, so a lower form can still be missed, above all in a glass.", "conventions": "A formation energy exchanges atoms with O₂ molecules. Edges and peaks count from the Fermi level, and the near atoms' places from the defect, with z rising through the oxide from interface 1 to 2. The barrier runs from the Fermi level to the oxide's conduction edge, and HSE06's is for its own relaxed stack. The bands' shift fades towards a far electrode because the two are shorted. A peak is one in the density of Kohn–Sham states on the oxide's atoms near the defect, between −5 and +2.8 eV, and isn't a charge transition level. An orbital of both spins that lay wholly on those atoms would count as two states. The defect's charge state counts from the clean site, and is inferred from the count of electrons, the spin and the electrode's gain of Bader electrons, where those agree. Other charge states are given if they were found within 0.7 eV in r²SCAN, or 0.35 in HSE06. The electrode's gain is a tenth to four fifths of the charge, since the oxide's polarisation offsets part of it, and its outer layer can take part. The energy of moving this site's O atom elsewhere is the vacancy's formation energy plus that of the O in its new place, in a separate cell with r²SCAN's structure, so the two don't interact. A negative scavenging energy means that the electrode's interior would take it. An O that is added at the interface often takes another's site and pushes that one along it or into the oxide, so its energy depends on this model's structure.", "the_site_in_the_clean_stack_in_r²SCAN": [{"atom": "O150", "bonds_angstrom": ["Zr 2.11", "Zr 2.12", "Zr 2.13"], "bader_charge": -1.32}], "formation_energy_eV": {"HSE06": 4.3, "LAK": 4.96, "r²SCAN": 4.67}, "inferred_charge_state": {"HSE06": "+2", "LAK": "+2", "r²SCAN": "+2"}, "scavenging_energies_eV": {"on an inner site of the electrode's N, which is pushed towards the interface or into it": {"HSE06": 3.38, "LAK": 4.27, "r²SCAN": 3.81}, "in a vacancy of N that the electrode already has": {"LAK": 0.24, "r²SCAN": -0.18}}, "moving_its_O_to_the_nearer_interface_eV": {"HSE06": 2.36, "LAK": 3.1, "r²SCAN": 2.74}, "electron_barrier_of_the_clean_interface_eV": {"HSE06": 1.65, "LAK": 1.42, "r²SCAN": 1.39}, "agreement_of_the_functionals": {"formation_energy": "the same sign in all, with a spread of 0.66 eV, or 14% of its mean size"}, "relaxed_structure": {"HSE06": {"bonds_angstrom": {"Zr133": {"O125": 1.97, "O292": 2.05, "O122": 2.12, "O144": 2.12, "O147": 2.14, "O137": 2.24}, "Zr158": {"O172": 2.04, "O173": 2.04, "O146": 2.09, "O162": 2.1, "O168": 2.11, "O142": 2.24}, "Zr154": {"O138": 2.0, "O144": 2.02, "O162": 2.09, "O148": 2.1, "O166": 2.11, "O170": 2.32}}, "distances_across_the_vacancy_angstrom": {"Zr158–Zr154": {"now": 3.6, "clean": 3.3}, "Zr133–Zr154": {"now": 3.99, "clean": 3.44}, "Zr133–Zr158": {"now": 4.82, "clean": 4.05}}, "new_bonds_between_host_atoms_angstrom": {"N117–Zr132": 2.53}, "broken_bonds_angstrom": {"Ti119–O291": 2.94, "Zr132–O144": 3.52}, "largest_move_of_a_host_atom_angstrom": {"within 5 Å": 0.89, "beyond": 0.58}, "near_atoms_angstrom": {"O144": [0.14, 1.73, -0.01], "Zr154": [1.77, 1.01, 0.94], "O137": [-2.27, -0.05, -0.41], "Zr158": [-0.09, -2.03, 1.42], "Zr133": [-1.25, 1.53, -1.61], "O138": [2.54, -0.26, -0.38], "O162": [1.47, -0.76, 2.01], "O173": [-1.07, -0.75, 2.69], "O146": [-1.32, -2.73, -0.12], "O142": [1.27, -2.8, -0.18], "O170": [0.32, 1.91, 2.52], "O125": [-1.55, 0.02, -2.83], "O289": [1.17, -1.07, -2.99], "Zr129": [-2.43, -1.67, -1.8], "O147": [-2.37, 2.56, -0.1], "Zr159": [-0.88, 3.2, 1.3], "O122": [0.33, 2.45, -2.69], "O148": [3.17, 2.21, -0.05], "O172": [1.16, -3.27, 2.44], "O166": [2.96, 1.9, 2.44], "O168": [-1.5, -3.26, 2.4], "O292": [-2.82, 2.42, -2.59]}}, "r²SCAN": {"bonds_angstrom": {"Zr133": {"O125": 1.97, "O292": 2.06, "O144": 2.12, "O122": 2.12, "O147": 2.15, "O137": 2.23}, "Zr158": {"O173": 2.04, "O172": 2.05, "O146": 2.09, "O162": 2.1, "O168": 2.12, "O142": 2.24}, "Zr154": {"O138": 2.01, "O144": 2.03, "O162": 2.09, "O148": 2.1, "O166": 2.11, "O170": 2.31}}, "distances_across_the_vacancy_angstrom": {"Zr158–Zr154": {"now": 3.59, "clean": 3.3}, "Zr133–Zr154": {"now": 3.99, "clean": 3.44}, "Zr133–Zr158": {"now": 4.8, "clean": 4.06}}, "new_bonds_between_host_atoms_angstrom": {"N117–Zr132": 2.54}, "broken_bonds_angstrom": {"Ti119–O291": 2.91, "Zr132–O144": 3.46}, "largest_move_of_a_host_atom_angstrom": {"within 5 Å": 0.87, "beyond": 0.53}}}, "electrons": {"HSE06": {"oxide_edges_nearest_the_defect_in_the_clean_stack_eV": {"valence": -3.55, "conduction": 1.66}, "those_edges_as_the_layer_of_defects_shifts_them_eV": {"valence": -3.74, "conduction": 1.46}, "peaks_that_it_adds_in_that_gap": "none found", "bader_electrons_gained_by_the_electrode": 0.98, "bader_charges": {"Zr133": 2.7, "Zr158": 2.68, "Zr154": 2.69}, "their_changes_from_the_clean_stack": {"Zr133": -0.03, "Zr158": -0.06, "Zr154": -0.04}, "spin_on_the_near_atoms_muB": 0.0, "shift_of_the_oxide's_bands_eV_by_distance_from_that_interface": {"5 Å": -0.21, "9 Å": -0.21, "12 Å": -0.16, "15 Å": -0.1, "18 Å": -0.05}}, "LAK": {"oxide_edges_nearest_the_defect_in_the_clean_stack_eV": {"valence": -2.84, "conduction": 1.44}, "those_edges_as_the_layer_of_defects_shifts_them_eV": {"valence": -3.08, "conduction": 1.2}, "peaks_that_it_adds_in_that_gap": "none found", "bader_electrons_gained_by_the_electrode": 0.91, "bader_charges": {"Zr133": 2.69, "Zr158": 2.66, "Zr154": 2.68}, "their_changes_from_the_clean_stack": {"Zr133": -0.03, "Zr158": -0.06, "Zr154": -0.04}, "spin_on_the_near_atoms_muB": 0.0, "shift_of_the_oxide's_bands_eV_by_distance_from_that_interface": {"5 Å": -0.25, "9 Å": -0.25, "12 Å": -0.19, "15 Å": -0.13, "18 Å": -0.07}}, "r²SCAN": {"oxide_edges_nearest_the_defect_in_the_clean_stack_eV": {"valence": -2.74, "conduction": 1.41}, "those_edges_as_the_layer_of_defects_shifts_them_eV": {"valence": -2.98, "conduction": 1.18}, "peaks_that_it_adds_in_that_gap": "none found", "bader_electrons_gained_by_the_electrode": 0.89, "bader_charges": {"Zr133": 2.65, "Zr158": 2.63, "Zr154": 2.64}, "their_changes_from_the_clean_stack": {"Zr133": -0.03, "Zr158": -0.06, "Zr154": -0.04}, "spin_on_the_near_atoms_muB": 0.0, "shift_of_the_oxide's_bands_eV_by_distance_from_that_interface": {"5 Å": -0.25, "9 Å": -0.25, "12 Å": -0.19, "15 Å": -0.13, "18 Å": -0.07}}}, "run_times": ["search of the defect's forms with the learned potential PET-MAD, 5 runs (299 to 301 atoms): 90 to 532 s each on 16 vCPUs (AMD EPYC, Intel Xeon).", "relaxation with r²SCAN, 20 runs (299 to 301 atoms): 106 to 975 s each on 16 vCPUs (AMD EPYC, Intel Xeon).", "single point with r²SCAN, 12 runs (299 to 301 atoms): 220 to 1,033 s each on 32 vCPUs (AMD EPYC, Intel Xeon).", "relaxation with r²SCAN, 5 runs (299 atoms): 552 to 1,182 s each on 32 vCPUs (AMD EPYC).", "relaxations with a learned potential, and not DFT, 5 runs (299 to 301 atoms): 10 to 16 s each on one shared H100.", "single point with HSE06, 5 runs (299 to 301 atoms): 222 to 459 s each on one H200.", "relaxation with HSE06, 4 runs (299 to 300 atoms): 31 to 151 s each on one H200.", "single point with HSE06, 2 runs (299 to 300 atoms): 170 to 235 s each on one H100.", "single point with LAK, 6 runs (299 to 301 atoms): 577 to 1,217 s each on 32 vCPUs (AMD EPYC).", "survey of an interstitial's places with the learned potential PET-MAD, 2 runs (301 atoms): 119 to 309 s each on 16 vCPUs (AMD EPYC).", "single point with PBEsol, 5 runs (299 to 301 atoms): 418 to 937 s each on 32 vCPUs (AMD EPYC)."]}